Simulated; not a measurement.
{"formula": "CaC2S2O6F6", "space_group": "R-3", "property": "point defect", "of": {"defect": "F vacancy"}, "method": {"name": "r²SCAN+rVV10 supercell at one k-point, searched from several starting structures in PBEsol, corrected for its size, and set against HSE06's band edges", "program": "VASP 6.6.1, with our DFT code for the band edges and the permittivity, and pydefect 0.10.1 for the correction", "known_error": "Seven anion vacancies' levels were 0.6 eV from measured ones on average; formation energies were 0.5 eV off for Schottky and Frenkel pairs, nearly all in halides, and a like calculation of neutral oxygen vacancies was 0.8 eV off."}, "notes": ["Charges from +1 to −3 were calculated, in a supercell of 68 atoms whose images lie 10.5 Å apart. There, at one mean-value k-point, away from Γ, VASP relaxed eight defect structures with PBEsol, and then, with r²SCAN+rVV10, the best at each charge that the defect held. A relaxation stops, often at its first step in the second functional, once it is predicted to gain under 4 meV more in the first or 8 meV in the second, and that gain is counted. One that runs out of steps may have up to 50 meV left. The size correction (after Kumagai and Oba) uses a static permittivity of 3.0 to 3.7 by axis.", "The remaining notes are on the crystal's structure and ground state.", "The gap in r²SCAN+rVV10 is typically 20 to 30% too narrow, by our tests."], "caution": "Some of these results are doubtful; see the notes after them.", "values": {"stable_charges": null, "transition_levels": null, "formation_energy_with_fermi_level_at_valence_band_top_eV": null, "formation_energy_with_fermi_level_in_mid_gap_eV": null}, "structure": {"cell": {"a": 5.236, "c": 31.18}, "sites": [["Ca", "3a", 0, 0, 0], ["C", "6c", 0, 0, 0.2182], ["S", "6c", 0, 0, 0.2773], ["O", "18f", 0.0536, 0.4098, 0.3778], ["F", "18f", 0.0325, 0.254, 0.204]], "relaxed_in": "r²SCAN+rVV10", "starting_structure": "a calculated one from the Materials Cloud three-dimensional crystals database, as copied in the data set Massive Atomic Diversity"}, "ground_state": {"method": "r²SCAN+rVV10", "program": "our DFT code", "energy_above_hull_meV_per_atom": 152, "magnetic_order": "none"}, "notes_on_the_results": {"notes": ["The band edges are HSE06's, by our DFT code, 8.6 eV apart. Aligned by the mean electrostatic potential, HSE06's valence-band top lies 0.86 eV below r²SCAN+rVV10's, and its conduction-band bottom 0.39 eV above r²SCAN+rVV10's, whose gap is 7.31 eV with the supercell's settings. Unless it is said below, a deep level stays put while those edges move, so its depth changes by that edge's shift.", "The defect's levels aren't settled, since at a charge of −2 and −3 the whole cell rearranged. Started from the same rearrangement, the perfect supercell gains nothing that matters in PBEsol, so the rearrangement is the defect's own, and reaches too far for this cell.", "The study goes on without counting those runs of the defect, so none of the numbers below is settled. That leaves no calculated state at a charge of −2 and −3, though one there may be stable. It may lie far lower, so any formation energy below may be far too high, and any charge beyond those that were calculated is a guess. As the Fermi level rises through the gap, the defect's charge goes from +1 to 0, then −1. (+1/0) lies 1.86 eV above the valence-band top and 6.70 eV below the conduction-band bottom. (0/−1) lies 5.04 eV above the valence-band top and 3.52 eV below the conduction-band bottom. A missing state could only deepen the donor level.", "At a charge of +1, its nearest C (at first 1.33 Å away) moves about 0.45 Å outwards. At a charge of 0, with one unpaired electron and 66% of the atoms' spin on one C, its nearest C (at first 1.33 Å away) moves about 0.05 Å outwards. At a charge of −1, its nearest C (at first 1.33 Å away) moves about 0.1 Å inwards.", "Formation energy, not settled: 1.99 eV with the Fermi level in mid-gap (0.13 eV at the valence-band top and −1.53 eV at the conduction-band bottom), under the conditions of growth that favour the defect most, with a chemical potential, counted from the element at 0 K, of −2.43 eV for F, in equilibrium with elemental S, solid SOF₂ from the Materials Project and solid SO₂F₂ from the Materials Project. Under the conditions that favour it least, it costs 0.05 eV more. Where the energy is below zero, the defect would form until it had moved the Fermi level. These energies put the crystal 152 meV per atom above its competing phases of other formulas, so it is taken as level with them, which narrows the chemical potentials' range or fixes them.", "At a charge of −1 the defect can capture a hole from the valence-band top, which frees 5.04 eV. Its luminescence isn't settled, since its levels aren't, so these numbers are only for information. The atoms then move, by 11.5 amu^½ Å in mass-weighted distance, and give 1.92 eV to phonons, so the emission peaks at 3.12 eV. Of that relaxation, 0.38 eV is the correction for the cell's size, mostly for the ions' polarisation beyond it. The motion and its forces are only those within the cell. By the forces that set off that motion, the phonons' mean energy is 79 meV, and so the Huang–Rhys factor is 24. That makes the band 0.92 eV wide at half its height in the cold, and 0.96 eV at 300 K. The two states' parabolas cross 1.3 eV up, which is the classical barrier to capture without light. Any error in HSE06's gap passes into these energies.", "At a charge of −2 and −3 at least one starting structure didn't settle, or rearranged the whole cell, and is left out.", "These further numbers aren't settled. States at a charge of −2 and −3 aren't counted, since the whole cell rearranged. If they are counted, then by r²SCAN+rVV10's own states, at +1, 0, −1, −2 and −3, (−1/−2) lies 1.75 eV below the conduction-band bottom, and (−2/−3) lies 1.46 eV below the conduction-band bottom."]}, "run_times": {"this_property": ["Our DFT code, r²SCAN single point (17 atoms, 49 k-points): 5 s on 4 vCPUs (AMD EPYC).", "Our DFT code, r²SCAN single point (17 atoms, 196 k-points): 8 s on 16 vCPUs (AMD EPYC).", "Our DFT code, r²SCAN single point with band energies (17 atoms, 49 k-points, bands at 47 k-points): 8 s on 16 vCPUs (AMD EPYC).", "Our DFT code, r²SCAN single point with band energies (17 atoms, 49 k-points, bands at 10 k-points): 5 s on 4 vCPUs (AMD EPYC).", "Our DFT code, HSE06 single point with band energies (17 atoms, 25 k-points, bands at 1 k-point): 34 s on 16 vCPUs (AMD EPYC).", "Our DFT code, r²SCAN single point with band energies (17 atoms, 98 k-points, bands at 4 k-points): 10 s on 4 vCPUs (AMD EPYC).", "Our DFT code, r²SCAN DFPT Γ-point phonons, permittivity and Born charges with their ground state (17 atoms, 49 k-points, further k-points of its own for the field's response): 20 s on 16 vCPUs (AMD EPYC).", "pydefect, finite-size charge corrections, 11 runs: 2 to 3 s each on 4 vCPUs (AMD EPYC), summing to 27 s.", "Its runs, timed or not, include those on the perfect crystal, and any on an element, but not those behind its hull of competing phases."]}}